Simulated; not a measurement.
{"formula": "La3Co2Cu4", "space_group": "C2/m", "property": "altermagnetism and spin splitting", "method": {"name": "r²SCAN", "program": "dft", "known_error": "Its classing of a given order agreed with a second analysis for all 137 antiferromagnets in our tests, so it is as sure as the calculated order and structure."}, "notes": ["In the calculated order, spins are parallel out to 4.32 Å, and opposed in all of the Co–Co pairs at 4.63 Å and in 2/3 at 4.72 Å. The real crystal's pattern can be another.", "The remaining notes are on the crystal's structure and ground state.", "r²SCAN puts the magnetic metals Cr, Fe and Co too low in energy beside many of their compounds, so one that has been made can seem unstable, most of all where that element is among its competing phases.", "r²SCAN can give a metal moments that are too large, or that the real one lacks, and can choose the wrong order."], "values": {"is_altermagnet": false, "largest_spin_moment_within_a_sphere_μB": 1.49}, "structure": {"cell": {"a": 10.716, "b": 4.317, "c": 8.155, "beta": 102.27}, "sites": [["La", "2a", 0, 0, 0], ["La", "4i", 0.3359, 0, 0.3403], ["Co", "4i", 0.3906, 0, 0.7228], ["Cu", "4i", 0.0576, 0, 0.3855], ["Cu", "4i", 0.279, 0, 0.9471]], "relaxed_in": "r²SCAN", "starting_structure": "a calculated one from the Alexandria database"}, "ground_state": {"method": "r²SCAN", "program": "dft", "energy_above_hull_meV_per_atom": 123, "magnetic_order": "antiferromagnetic"}, "notes_on_the_results": {"notes": ["It isn't an altermagnet, since a translation takes one spin's atoms to the other's, which makes the two spins' bands the same at every k-point. None of the orders that were searched is one."]}}